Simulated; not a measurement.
{"formula": "C2H10As2N2O4", "space_group": "C2/c", "property": "point defect", "of": {"defect": "H vacancy", "site": ["H", "8f", 0.1517, 0.1881, 0.9489]}, "method": {"name": "r²SCAN+rVV10 supercell at one k-point, searched from several starting structures in PBEsol, corrected for its size, and set against HSE06's band edges", "program": "VASP 6.6.1, with our DFT code for the band edges and the permittivity, and pydefect 0.10.1 for the correction"}, "notes": ["The remaining notes are on the crystal's structure and ground state.", "The gap in r²SCAN+rVV10 is typically 20 to 30% too narrow, by our tests."], "caution": "Some of these results are doubtful; see the notes after them.", "structure": {"cell": {"a": 17.807, "b": 4.656, "c": 12.819, "beta": 133.5}, "sites": [["C", "8f", 0.0412, 0.0017, 0.2473], ["H", "8f", 0.034, 0.1871, 0.6904], ["H", "8f", 0.0343, 0.193, 0.1918], ["H", "8f", 0.1514, 0.1834, 0.451], ["H", "8f", 0.1517, 0.1881, 0.9489], ["H", "8f", 0.2048, 0.0024, 0.401], ["As", "8f", 0.1661, 0.4746, 0.1547], ["O", "8f", 0.1612, 0.4979, 0.5163], ["O", "8f", 0.2008, 0.0973, 0.1981], ["N", "8f", 0.1438, -0.0003, 0.3956]], "relaxed_in": "r²SCAN+rVV10", "starting_structure": "a measured one from the Crystallography Open Database"}, "values": {"host_band_gap_eV": 4.77, "stable_charges": [1, 0, -1], "transition_levels": [{"charges": "+1/0", "above_valence_band_eV": 1.07, "below_conduction_band_eV": 3.7}, {"charges": "0/-1", "above_valence_band_eV": 1.18, "below_conduction_band_eV": 3.59}], "formation_energy_with_fermi_level_at_valence_band_top_eV": {"+1": 1.03, "0": 2.1, "-1": 3.28}, "formation_energy_with_fermi_level_in_mid_gap_eV": 0.89, "growth_for_these_energies": {"chemical_potentials_from_elements_at_0_K_eV": {"H": -0.41}, "in_equilibrium_with": ["the phases into which the crystal would decompose, in its place", "elemental C", "solid (NH₄)₂CO₃·H₂O from OQMD", "solid H₂O from the Materials Project", "solid (NH₄)₄(CO₃)(HCO₃)₂·H₂O from the Materials Project"]}, "opposite_growth": {"chemical_potentials_from_elements_at_0_K_eV": {"H": -0.33}, "in_equilibrium_with": ["the phases into which the crystal would decompose, in its place", "elemental C", "solid (NH₄)₂CO₃·H₂O from OQMD", "solid H₂O from the Materials Project", "solid NH₃·H₂O"], "adds_to_formation_energy_eV": 0.08}, "unpaired_electrons": {"+1": 0, "0": 1, "-1": 0}, "capture_of_a_carrier": {"charge_before": 0, "captures": "electron", "zero_phonon_line_eV": 3.59, "relaxation_energy_eV": 1.44, "mean_phonon_energy_meV": 120, "huang_rhys_factor": null, "classical_barrier_to_nonradiative_capture_eV": 0.8, "emission_peak_if_radiative_eV": 2.15, "emission_width_at_300_K_eV": 0.99}}, "ground_state": {"method": "r²SCAN+rVV10", "program": "our DFT code", "energy_above_hull_meV_per_atom": 93, "magnetic_order": "none"}, "notes_on_the_results": {"notes": ["Charges from +3 to −1 were calculated, in a supercell of 120 atoms whose images lie 11.3 Å apart. There, at one mean-value k-point, away from Γ, VASP relaxed ten defect structures with PBEsol, and then, with r²SCAN+rVV10, the best at each charge that the defect held. A relaxation stops, often at its first step in the second functional, once it is predicted to gain under 4 meV more in the first or 8 meV in the second, and that gain is counted. One that runs out of steps may have up to 50 meV left. The size correction (after Kumagai and Oba) uses a static permittivity of 4.5 to 7.3 by axis. Of two sites it is on the one that is lowest at a charge of +1, by 0.23 eV in PBEsol. Its other charges were started only there, and on another site its levels may differ. Of the five sites that H has, only three were calculated.", "Aligned by the mean electrostatic potential, HSE06's valence-band top lies 0.45 eV below r²SCAN+rVV10's, and its conduction-band bottom 0.44 eV above r²SCAN+rVV10's, whose gap is 3.87 eV with the supercell's settings. Unless it is said below, a deep level stays put while those edges move, so its depth changes by that edge's shift.", "At a charge of +1, its nearest N (at first 1.06 Å away) moves about 0.5 Å inwards, and one N and one O have formed a bond of 1.43 Å. At a charge of 0, with one unpaired electron and 66% of the atoms' spin on one N, its nearest N (at first 1.06 Å away) moves by under 0.05 Å on average. At a charge of −1, its nearest N (at first 1.06 Å away) moves about 0.35 Å outwards.", "By these energies the crystal can't form from H₂, N₂ and O₂ at 1000 K and 1 bar (−0.71 eV for H, −1.03 eV for N and −1.10 eV for O), so, of the growths that its competing phases allow, the one that needs the least of those gases is taken, whether or not it is the best. These energies put the crystal 93 meV per atom above its competing phases of other formulas, so it is taken as level with them, which narrows the chemical potentials' range or fixes them.", "At a charge of 0 the defect can capture an electron from the conduction-band bottom, which frees 3.59 eV. The atoms then move, by 6.9 amu^½ Å in mass-weighted distance, and give 1.44 eV to phonons, so the emission peaks at 2.15 eV. Of that relaxation, 0.33 eV is the correction for the cell's size, mostly for the ions' polarisation beyond it. The motion and its forces are only those within the cell. By the forces that set off that motion, the phonons' mean energy is 120 meV, and so the Huang–Rhys factor is 12. That makes the band 0.98 eV wide at half its height in the cold, and 0.99 eV at 300 K. The two states' parabolas cross 0.80 eV up, which is the classical barrier to capture without light. Any error in HSE06's gap passes into these energies. Stiff modes rule the phonons' mean energy, and far softer ones the atoms' motion, so that Huang–Rhys factor can't be trusted. The electron is taken from its band's edge, though by this method it first traps itself in this crystal, by 0.91 eV, which would lower the zero-phonon line by as much. In our tests in GaN, this method's emission peaks were 0.15 to 0.9 eV too low.", "It didn't settle on every site, so a lower one may have been missed.", "With the Fermi level less than 1.49 eV below the conduction-band bottom its energy is below zero, so it would form until it had pushed the Fermi level back. No growth is in equilibrium with so unstable a crystal. Its own atoms' chemical potentials are on average 0.09 eV higher than those that are used, and one element's may be many times that, which would shift the formation energies, but not the levels.", "The charge 0 is stable by only 0.06 eV, which is within this method's error, so it may not be stable at all. HSE06 often makes so wide a gap too narrow, by a few tenths of an eV or, in the widest, by over 2 eV, so levels may lie further from one edge or both than is given, and one just inside the true gap may be missed. The edges' error also passes into the formation energies of charged states, and of those with a shallow or localised carrier."], "on_the_method": {"known_error": "This sort of defect wasn't checked systematically, but donors' levels deeper than 0.1 eV were 0.4 eV from measured ones on average, and anion vacancies' 0.6 eV; formation energies were 0.5 eV off for Schottky and Frenkel pairs, nearly all in halides, and a like calculation of neutral oxygen vacancies was 0.8 eV off."}}, "run_times": {"this_property": ["Our DFT code, r²SCAN single point (40 atoms, 24 k-points): 20 s on 4 vCPUs (AMD EPYC).", "Our DFT code, r²SCAN single point (40 atoms, 120 k-points): 12 s on 16 vCPUs (AMD EPYC).", "Our DFT code, r²SCAN single point with band energies, 3 runs (40 atoms, 24 k-points): from 8 s (bands at 22 k-points) to 10 s (bands at 64 k-points) on 16 vCPUs (AMD EPYC), summing to 27 s.", "Our DFT code, HSE06 single point with band energies (40 atoms, 24 k-points, bands at 3 k-points): 2.0 min on 16 vCPUs (AMD EPYC).", "Our DFT code, r²SCAN single point with band energies (40 atoms, 60 k-points, bands at 4 k-points): 7 s on 16 vCPUs (AMD EPYC).", "Our DFT code, r²SCAN DFPT Γ-point phonons, permittivity and Born charges with their ground state (40 atoms, 24 k-points, further k-points of its own for the field's response): 40 s on 16 vCPUs (AMD EPYC).", "pydefect, finite-size charge corrections, 11 runs: 2 to 5 s each on 4 vCPUs, summing to 31 s.", "Its runs, timed or not, include those on the perfect crystal, and any on an element, but not those behind its hull of competing phases."]}}